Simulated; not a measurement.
{"formula": "KSbF4", "space_group": "Pmmn", "property": "relaxed structure and formation energy", "method": {"name": "r²SCAN", "program": "dft", "known_error": "On oxides and halides in our tests, it missed measured formation enthalpies by 0.07 eV per atom and volumes by 1% on average. Its competing phases and elements may have used any of our builds. Put on one zero, their energies agreed within 0.13 meV per atom in nine of ten, but about one magnetic run in fifty ended in another state."}, "notes": ["A learned potential took the relaxation's first steps, and DFT finished it. No distortion of lower symmetry was looked for, except any that an order of spins or orbitals brings, so the crystal may be unstable against one.", "The values with spin–orbit coupling rest on a further run, with no atom moved. All the others leave it out.", "The hull is built from a list of measured and predicted phases of these elements, in the same method. Most of those were relaxed by a learned potential and then loosely by DFT, which in a few left the potential's cell as it was.", "A label such as K1 counts that element's sites, in the structure's order.", "The formation energy is relative to bcc K, rhombohedral Sb and F₂ molecules.", "The gap of a halide in r²SCAN is typically 25 to 35% too narrow, by our tests."], "values": {"formation_energy_eV_per_atom": -2.741, "energy_above_hull_meV_per_atom": 0, "cohesive_energy_eV_per_atom": 3.89, "band_gap_eV": 4.9, "gap_is_direct": false, "least_direct_gap_eV": 4.97, "density_g_per_cm3": 3.71, "volume_Å3_per_atom": 17.65, "magnetic_order": "none", "formation_energy_with_spin_orbit_eV_per_atom": -2.734, "band_gap_with_spin_orbit_eV": 4.84, "least_direct_gap_with_spin_orbit_eV": 4.93, "dimensions_of_bonding": 3, "is_polar": false, "nearest_neighbours_Å": {"Sb–F": 1.95, "K–F": 2.67}, "neighbours": {"K1": "10 F at 2.67 to 2.96 Å", "K2": "8 F at 2.69 to 2.81 Å [distorted KF₈ cube; 1 more F at 3.43 Å]", "Sb1": "5 F (1 at 1.95, 2 at 2.01 and 2 at 2.27 Å)", "Sb2": "5 F (1 at 1.97, 2 at 2.02 and 2 at 2.24 Å)", "F1 and F2": "1 Sb at 1.95 to 1.97 Å and 2 K at 2.75 to 2.96 Å", "F3": "2 Sb at 2.24 and 2.27 Å (155° apart) and 1 K at 2.81 Å", "F4 and F5": "1 Sb at 2.01 to 2.02 Å and 3 K at 2.67 to 2.95 Å"}, "shortest_distances_of_other_pairs_Å": {"K–K": 3.78, "K–Sb": 3.79}, "lowest_mixture_of_other_formulas": [{"formula": "KSb2F7", "space_group": "P2_1/c", "share_of_atoms": 0.556, "formation_energy_eV_per_atom": -2.654, "structure_is_by_analogy": true}, {"formula": "K2SbF5", "space_group": "Cmcm", "share_of_atoms": 0.444, "formation_energy_eV_per_atom": -2.828, "structure_is_from": "the Materials Project"}], "energy_above_that_mixture_meV_per_atom": -10}, "measured": ["Measured at an unlisted temperature: a = 11.549 Å, b = 16.276 Å and c = 4.543 Å (Journal of Fluorine Chemistry 12, 63, 1978; COD 1530040). The relaxed volume is 0.8% smaller. In the measured cell, the relaxed fractional coordinates put every atom within 0.11 Å of its measured place.", "Measured: volume 17.86 Å³/atom (diffraction).", "Measured: volume 17.79 Å³/atom (diffraction)."], "structure": {"origin_choice": 2, "cell": {"a": 11.538, "b": 16.164, "c": 4.542}, "sites": [["K", "4c", 0, 0, 0], ["K", "4e", 0.25, 0.1332, 0.3908], ["Sb", "4e", 0.25, 0.5958, 0.5718], ["Sb", "4f", 0.4998, 0.25, 0.9452], ["F", "4e", 0.25, 0.5398, 0.9524], ["F", "4f", 0.0787, 0.25, 0.3297], ["F", "8g", 0.0959, 0.651, 0.8104], ["F", "8g", 0.117, 0.1587, 0.8793], ["F", "8g", 0.1319, 0.5082, 0.482]], "relaxed_in": "r²SCAN", "before_relaxation": {"source": "a measured one from the Crystallography Open Database", "space_group": "Pmmn", "origin_choice": 2, "cell": {"a": 11.549, "b": 16.276, "c": 4.543}, "sites": [["K", "4c", 0, 0, 0], ["K", "4e", 0.25, 0.1341, 0.412], ["Sb", "4e", 0.25, 0.5954, 0.5696], ["Sb", "4f", 0.5004, 0.25, 0.962], ["F", "4e", 0.25, 0.54, 0.941], ["F", "4f", 0.077, 0.25, 0.346], ["F", "8g", 0.097, 0.6532, 0.8], ["F", "8g", 0.115, 0.1619, 0.898], ["F", "8g", 0.1336, 0.5102, 0.48]]}}, "notes_on_the_results": {"notes": ["Through its 5 F, each Sb shares corners with 2 Sb (Sb–F–Sb 155°). That count leaves out K.", "Another structure of this formula, one built by analogy with a form of NaSbF₄, in space group P2_1/c, lies 4 meV per atom above the crystal, which counts as a tie, and has nearly the same volume.", "The relaxed crystal is itself among the listed phases, one from the Materials Project, and the Materials Project or the COD lists a sample in its space group.", "No moments survive from a start with parallel spins.", "The band gap is indirect, from a point near k = (0.44, 0, 0) to the zone-boundary point k = (0, 0, 0.5). The least direct gap lies at the zone-boundary point k = (0.5, 0.5, 0). Here k is in the reciprocal axes of the conventional cell."]}, "run_times": {"relaxation_and_ground_state": ["The learned potential PET-MAD, first guess at the structure, which DFT may not use (48 atoms): 16 s on 4 vCPUs (Intel Xeon).", "r²SCAN single point, 2 runs (48 atoms): 14 s (12 k-points, spin-polarised) and 17 s (48 k-points) on 16 vCPUs (AMD EPYC).", "r²SCAN single point (48 atoms, 8 k-points): 15 s on 4 vCPUs (AMD EPYC).", "r²SCAN relaxation (48 atoms, 12 k-points, 6 steps): 20 s on 16 vCPUs (AMD EPYC).", "r²SCAN single point with band energies, 2 runs (48 atoms, 12 k-points): 21 s (bands at 20 k-points) and 33 s (bands at 37 k-points) on 16 vCPUs (AMD EPYC).", "r²SCAN+SOC single point with band energies (48 atoms, 8 k-points, bands at 12 k-points): 45 s on 16 vCPUs (AMD EPYC).", "Together these used 42 vCPU-minutes."]}}